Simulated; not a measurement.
{"formula": "La(NO3)3", "space_group": "P2_1/c", "property": "one free layer's structure and bands, and the energy to peel it off the crystal", "method": {"name": "r²SCAN+rVV10, with HSE06 for the gap that is marked so", "program": "dft", "known_error": "In our tests its exfoliation energies lay within the wide scatter of measurements for three crystals and 35% under the one measurement for a fourth, the gaps of 11 monolayers were on average a fifth narrower than tunnelling spectra give on a substrate (which itself narrows them), and the ionisation energies of three dichalcogenides were within 0.15 eV of the usual values on a substrate, so that with the narrow gaps their affinities came out 0.4 to 0.6 eV too large, while wide-gap BN's ionisation energy was 1.5 eV too small. Those tests were all without HSE06."}, "notes": ["The layer's values leave out spin–orbit coupling.", "The shortest contact between the crystal's layers is O–O.", "The layer was relaxed with about 14 Å of vacuum between its images, keeping its symmetry, and wasn't tested for distortions or unstable vibrations. Its cell is converged to about 0.3% by its stress, with any steps made between relaxations in fixed cells.", "The space group and the ground state are the bulk crystal's, as are the sizes of the errors in the later notes, though their warnings about the method hold for the layer too.", "The remaining notes are on the crystal's structure and ground state.", "The gap in r²SCAN+rVV10 is typically 20 to 30% too narrow, by our tests."], "caution": "Some of these results are doubtful; see the notes after them.", "values": {"exfoliation_energy_meV_per_Å2": 13.7, "exfoliation_energy_meV_per_atom": 17, "layer_band_gap_eV": 3.89, "layer_gap_is_direct": true, "layer_valence_top_at": "Γ", "layer_conduction_bottom_at": "Γ", "layer_band_gap_hse06_eV": 5.37, "layer_ionisation_energy_eV": 8.56, "layer_electron_affinity_eV": 4.67, "layer_magnetic_order": "none", "layer_thickness_between_outermost_nuclei_Å": 9.61, "layer_strain_when_freed_percent": {"least": -0.4, "greatest": 0.3}, "layer_spacing_in_the_crystal_Å": 10.97, "shortest_contact_between_layers_Å": 2.91}, "structure": {"free_layer": {"layer_group_in_its_standard_setting": "p2_1/b11", "cell": {"a": 6.423, "b": 10.041, "gamma": 90.0}, "columns": ["element", "x", "y", "height_Å"], "atoms": [["La", 0.1668, 0.8073, -2.597], ["La", 0.3332, 0.3073, -2.597], ["La", 0.6668, 0.6927, 2.597], ["La", 0.8332, 0.1927, 2.597], ["N", 0.2032, 0.0624, -4.204], ["N", 0.2968, 0.5624, -4.204], ["N", 0.7141, 0.833, -3.181], ["N", 0.7859, 0.3331, -3.181], ["N", 0.6244, 0.1586, -0.052], ["N", 0.8756, 0.6586, -0.052], ["N", 0.1244, 0.3414, 0.052], ["N", 0.3756, 0.8414, 0.052], ["N", 0.2141, 0.6669, 3.181], ["N", 0.2859, 0.1669, 3.181], ["N", 0.7033, 0.4376, 4.204], ["N", 0.7967, 0.9376, 4.204], ["O", 0.239, 0.6626, -4.804], ["O", 0.261, 0.1626, -4.804], ["O", 0.1459, 0.9582, -4.752], ["O", 0.3541, 0.4582, -4.752], ["O", 0.6817, 0.2461, -3.776], ["O", 0.8183, 0.7461, -3.776], ["O", 0.5252, 0.8469, -3.426], ["O", 0.9748, 0.3469, -3.426], ["O", 0.2047, 0.0648, -2.906], ["O", 0.2953, 0.5648, -2.906], ["O", 0.6979, 0.4074, -2.345], ["O", 0.8021, 0.9074, -2.345], ["O", 0.5507, 0.1483, -1.193], ["O", 0.9493, 0.6483, -1.193], ["O", 0.0876, 0.2396, -0.654], ["O", 0.4124, 0.7396, -0.654], ["O", 0.2371, 0.4313, -0.422], ["O", 0.2629, 0.9313, -0.422], ["O", 0.7371, 0.0687, 0.422], ["O", 0.7629, 0.5687, 0.422], ["O", 0.5876, 0.2604, 0.654], ["O", 0.9124, 0.7604, 0.654], ["O", 0.0507, 0.3517, 1.193], ["O", 0.4493, 0.8517, 1.193], ["O", 0.1979, 0.0926, 2.345], ["O", 0.3021, 0.5926, 2.345], ["O", 0.7047, 0.4352, 2.906], ["O", 0.7953, 0.9352, 2.906], ["O", 0.0252, 0.6531, 3.426], ["O", 0.4748, 0.1531, 3.426], ["O", 0.1817, 0.2539, 3.776], ["O", 0.3183, 0.7539, 3.776], ["O", 0.6459, 0.5418, 4.752], ["O", 0.8541, 0.0418, 4.752], ["O", 0.739, 0.8374, 4.804], ["O", 0.761, 0.3374, 4.804]], "relaxed_in": "r²SCAN+rVV10"}, "bulk_crystal": {"cell": {"a": 10.994, "b": 6.404, "c": 10.081, "beta": 93.79}, "sites": [["La", "4e", 0.2396, 0.1698, 0.2095], ["N", "4e", -0.0017, 0.12, 0.6617], ["N", "4e", 0.2943, 0.7178, 0.1904], ["N", "4e", 0.3869, 0.2105, 0.9672], ["O", "4e", 0.0406, 0.2319, 0.5739], ["O", "4e", 0.0641, 0.083, 0.7666], ["O", "4e", 0.1063, 0.5479, 0.8539], ["O", "4e", 0.2247, 0.6949, 0.6034], ["O", "4e", 0.2689, 0.2134, 0.9555], ["O", "4e", 0.3173, 0.5281, 0.1822], ["O", "4e", 0.3412, 0.6763, 0.7845], ["O", "4e", 0.4363, 0.1545, 0.0751], ["O", "4e", 0.4427, 0.2345, 0.3713]], "relaxed_in": "r²SCAN+rVV10", "starting_structure": "a guess, made by putting other elements into another crystal's structure, and relaxing or resizing it with learned potentials"}}, "ground_state": {"method": "r²SCAN+rVV10", "program": "dft", "energy_above_hull_meV_per_atom": 0, "magnetic_order": "none"}, "notes_on_the_results": {"notes": ["Where the edges lie is less sure than the gap, since other valleys may come close.", "In HSE06, by the DFT code, at the same positions and without spin–orbit coupling, the layer's gap is 5.37 eV, direct or nearly so. The nitrate ion also absorbs light near 4.1 eV, by an excitation within the ion, which a band gap leaves out (in water at 303 nm: Holliman et al., 2017, Sci. Rep. 7, 11105). The crystal's gap in HSE06 is 5.31 eV."]}, "run_times": {"this_property": ["r²SCAN+rVV10 single point, 12 runs (52 atoms): from 14 s (36 k-points) to 20 s (12 k-points, cell with vacuum) on 16 vCPUs (AMD EPYC), summing to 3.4 min.", "r²SCAN+rVV10 relaxation in a fixed cell, 4 runs (52 atoms, 12 k-points, cell with vacuum): from 41 s (8 steps) to 48 s (7 steps) on 16 vCPUs (AMD EPYC), summing to 3.0 min.", "r²SCAN+rVV10 single point with band energies, 2 runs (52 atoms, 12 k-points, cell with vacuum): 26 s (bands at 10 k-points) and 51 s (bands at 29 k-points) on 16 vCPUs (AMD EPYC).", "HSE06 single point (52 atoms, 4 k-points, cell with vacuum): 35 s on 32 vCPUs (AMD EPYC).", "HSE06 single point with band energies (52 atoms, 12 k-points, bands at 1 k-point): 35 s on 32 vCPUs (AMD EPYC).", "Together these used 2.7 vCPU-hours."]}}